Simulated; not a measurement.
{"formula": "SrTcBr6", "space_group": "C2/m", "property": "effective masses", "method": {"name": "r²SCAN+rVV10 without spin–orbit coupling or phonons, as the bare bands' conductivity masses, averaged over each edge's carriers at 300 K", "program": "The DFT code and BoltzTraP2 26.3.1"}, "notes": ["A carrier's mass is the harmonic mean over directions.", "The distance to the next band is the least at one k-point, among the states within 0.1 eV of the edge.", "The moments are held in their order, which a real crystal may have lost at 300 K. Another order, even of nearly the same energy, can halve or double a heavy mass.", "The remaining notes are on the crystal's structure and ground state.", "Without a U, the gap in r²SCAN+rVV10 of a compound with moments on an open d shell can be several times too narrow.", "r²SCAN+rVV10 can choose the wrong magnetic order, or give one to a crystal that really has none."], "caution": "Some of these results are doubtful; see the notes after them.", "values": {"electron_mass_mₑ": 6.1, "electron_masses_by_direction_mₑ": {"at 5° from a": 3.8, "along b": 8.3, "at 5° from the normal to the ab plane": 9.6}, "electron_mass_within_layers_mₑ": 5.4, "electron_density_of_states_mass_mₑ": 6.5, "effective_density_of_conduction_states_at_300_K_per_cm3": 4.2e+20, "distance_to_the_next_conduction_band_of_its_spin_eV": 0.01, "hole_mass_mₑ": 2.6, "hole_masses_by_direction_mₑ": {"along b": 2.2, "at 2° from [10−1]": 2.2, "at 7° from [101]": 3.7}, "hole_mass_within_layers_mₑ": 2.8, "hole_density_of_states_mass_mₑ": 2.7, "effective_density_of_valence_states_at_300_K_per_cm3": 1.1e+20, "distance_to_the_next_valence_band_of_its_spin_eV": 0.03}, "structure": {"cell": {"a": 7.127, "b": 11.078, "c": 6.644, "beta": 105.92}, "sites": [["Sr", "2a", 0, 0, 0], ["Tc", "2d", 0, 0.5, 0.5], ["Br", "4i", 0.2455, 0, 0.6934], ["Br", "8j", 0.1837, 0.3356, 0.738]], "relaxed_in": "r²SCAN+rVV10", "starting_structure": "a calculated one from the Alexandria database"}, "ground_state": {"method": "r²SCAN+rVV10", "program": "dft", "energy_above_hull_meV_per_atom": 62, "magnetic_order": "antiferromagnetic"}, "notes_on_the_results": {"notes": ["The magnetic cell is twice as large as the crystal's primitive cell. That folds the bands, so the next band can be the same one, brought from another wavevector."], "on_the_method": {"known_error": "We have no test on magnets or on bands as narrow as its electrons', whose masses depend strongly on the functional, and whose real carriers often hop as small polarons."}}, "run_times": {"this_property": ["r²SCAN+rVV10 single point with band energies, 5 runs (16 atoms, 96 k-points, spin-polarised): from 35 s (bands at 39 k-points) to 2.2 min (bands at 320 k-points) on 16 vCPUs (Intel Xeon), summing to 6.1 min.", "BoltzTraP2, band interpolation and Boltzmann transport (16 atoms, 20 bands, 540 irreducible k-points): 8 s on 4 vCPUs (AMD EPYC).", "Together these used 98 vCPU-minutes."]}}